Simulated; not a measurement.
{"formula": "PdPt2F9", "space_group": "C2", "property": "surface energy and band edges", "of": {"face": "(1 1 -1)", "terminations": ["F, with F at 0.21 Å and F at 1.20 Å beneath it as cut", "F, with 2 F at 1.04 Å beneath it as cut"]}, "method": {"name": "r²SCAN on a slab", "program": "dft"}, "notes": ["The cut parts a slightly buckled plane of atoms, and a face that ends in the whole plane can have very different values.", "The cut breaks 4.6 Pd–F (2.29 to 2.33 Å) and 2.3 Pt–F (2.04 Å) bonds per nm², for the two new faces together.", "The slab's two sides differ, so its energy and stress are their means, and any pair of numbers is in the order of the terminations.", "The slab is bare and stoichiometric. A learned potential (PET-OMat) chose its cut.", "The values leave out spin–orbit coupling.", "The remaining notes are on the crystal's structure and ground state.", "r²SCAN can choose the wrong magnetic order, or give one to a crystal that really has none."], "caution": "Some of these results are doubtful; see the notes after them.", "values": {"mean_surface_energy_J_per_m2": null, "ionisation_energy_eV": null, "electron_affinity_eV": null}, "structure": {"cell": {"a": 8.876, "b": 4.937, "c": 7.529, "beta": 92.91}, "sites": [["Pd", "2a", 0, 0, 0], ["Pt", "4c", 0.1709, 0.465, 0.6525], ["F", "2b", 0, 0.2999, 0.5], ["F", "4c", 0.0334, 0.6393, 0.8066], ["F", "4c", 0.1651, 0.1158, 0.2007], ["F", "4c", 0.1688, 0.7977, 0.4986], ["F", "4c", 0.1701, 0.1524, 0.8052]], "relaxed_in": "r²SCAN", "starting_structure": "a calculated one, made by putting other elements into a structure from the Materials Project or the Crystallography Open Database and relaxing it with the learned potential PET-OMat", "slab": {"atoms": 120, "thickness_A": 18.9, "surface_cell": {"a": 8.89, "b": 10.16, "gamma": 105.3}}}, "ground_state": {"method": "r²SCAN", "program": "dft", "energy_above_hull_meV_per_atom": 79, "magnetic_order": "antiferromagnetic", "kind_of_order_is_decided_in_this_method": false}, "notes_on_the_results": {"notes": ["As cut, the slab has an electric field inside, from a polar cut or from charge that passes between its sides, and it wasn't relaxed. Another termination of this face needn't have one. Such a field tilts a slab's levels, and makes its energy depend on its thickness. So its figures are unreliable, and none is given as a value.", "The remaining notes are on the crystal's structure and ground state.", "The crystal's relaxation began in space group P321 with 12 atoms in the primitive cell, and didn't keep that symmetry.", "The magnetic order is undecided, since the states that were compared may fill their orbitals differently.", "Against the structure on which the magnetic orders were first compared, the lowest one's relaxation strains the crystal by up to 4.7% and shifts atoms by up to 0.24 Å.", "Without a U, the gap in r²SCAN of a compound with moments on an open d shell can be several times too narrow."], "on_the_method": {"known_error": "None applies, since it gives no value."}}, "run_times": {"this_property": ["The learned potential PET-OMat, first guess at the structure, which DFT may not use (24 atoms): 10 s on 4 vCPUs (AMD EPYC).", "The learned potential PET-OMat, screening and relaxations of candidate slabs, 4 runs: from 2.1 min (at most 96 atoms, 1 face) to 9.8 min (at most 96 atoms, 11 faces) on 16 vCPUs (AMD EPYC), summing to 23 min.", "r²SCAN relaxation in a fixed cell, 6 runs (spin-polarised, cell with vacuum): from 5.7 min (72 atoms, 9 k-points, 6 steps) to 14 min (96 atoms, 16 k-points, 5 steps) on 16 vCPUs (Intel Xeon), summing to 61 min.", "r²SCAN relaxation in a fixed cell, 3 runs (spin-polarised, cell with vacuum): from 13 min (144 atoms, 16 k-points, 8 steps) to 18 min (120 atoms, 20 k-points, 8 steps) on 32 vCPUs (Intel Xeon), summing to 46 min.", "r²SCAN single point, 12 runs (spin-polarised): from 36 s (24 atoms, 108 k-points) to 27 min (96 atoms, 30 k-points, cell with vacuum) on 16 vCPUs (Intel Xeon), summing to 1.7 h.", "r²SCAN single point, 4 runs (spin-polarised, cell with vacuum): from 7.3 min (120 atoms, 42 k-points) to 35 min (144 atoms, 30 k-points) on 32 vCPUs (Intel Xeon), summing to 78 min.", "r²SCAN single point with band energies (144 atoms, 30 k-points, bands at 14 k-points, spin-polarised, cell with vacuum): 24 min on 32 vCPUs (Intel Xeon).", "r²SCAN single point with band energies, 3 runs (spin-polarised): from 14 s (24 atoms, 36 k-points, bands at 1 k-point) to 49 min (144 atoms, 33 k-points, bands at 13 k-points, cell with vacuum) on 16 vCPUs (Intel Xeon), summing to 49 min.", "HSE06 single point with band energies (24 atoms, 36 k-points, bands at 3 k-points, spin-polarised): 2.6 min on 16 vCPUs (Intel Xeon).", "HSE06 single point (96 atoms, 4 k-points, spin-polarised, cell with vacuum): 36 min on 16 vCPUs (Intel Xeon).", "HSE06 single point (96 atoms, 5 k-points, spin-polarised, cell with vacuum): 21 min on 32 vCPUs (Intel Xeon).", "Together these used 164 vCPU-hours.", "These runs were for 4 cuts of its faces together."]}}